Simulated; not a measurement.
{"formula": "Zn2Sn3O8", "space_group": "P6_3mc", "property": "surface energy and band edges", "of": {"face": "(0 0 0 1)", "terminations": ["Zn, with 3 O at 0.33 Å beneath it as cut", "Zn, with O at 0.80 Å beneath it as cut"]}, "method": {"name": "r²SCAN on a slab", "program": "dft"}, "notes": ["The cut breaks 11.8 Zn–O (2.06 to 2.28 Å) bonds per nm², for the two new faces together.", "The slab's two sides differ, so its energy and stress are their means, and any pair of numbers is in the order of the terminations.", "The slab is bare and stoichiometric. A learned potential (PET-OMat) chose its cut.", "The values leave out spin–orbit coupling.", "The remaining notes are on the crystal's structure and ground state.", "The gap of an oxide of Zn, Cd, In or tetravalent Sn in r²SCAN is often half the real one."], "caution": "Some of these results are doubtful; see the notes after them.", "structure": {"cell": {"a": 6.249, "c": 9.31}, "sites": [["Zn", "2b", "1/3", "2/3", 0], ["Zn", "2b", "1/3", "2/3", 0.3648], ["Sn", "6c", 0.1641, 0.8359, 0.6609], ["O", "2a", 0, 0, 0.0473], ["O", "2b", "1/3", "2/3", 0.7789], ["O", "6c", 0.1661, 0.8339, 0.267], ["O", "6c", 0.484, 0.516, 0.5357]], "relaxed_in": "r²SCAN", "starting_structure": "a calculated one from the Materials Project", "slab": {"atoms": 78, "thickness_A": 27.9, "surface_cell": {"a": 6.25, "b": 6.25, "gamma": 120.0}}}, "values": {"mean_surface_energy_J_per_m2": null, "ionisation_energy_eV": null, "electron_affinity_eV": null}, "ground_state": {"method": "r²SCAN", "program": "dft", "energy_above_hull_meV_per_atom": 84, "magnetic_order": "none"}, "notes_on_the_results": {"notes": ["As cut, the slab has an electric field inside, from a polar cut or from charge that passes between its sides, and it wasn't relaxed. Another termination of this face needn't have one. Such a field tilts a slab's levels, and makes its energy depend on its thickness. So its figures are unreliable, and none is given as a value.", "The remaining notes are on the crystal's structure and ground state.", "Learned potentials relaxed some other structures of this formula and put them higher, and DFT didn't calculate them, so one may still be lower."], "on_the_method": {"known_error": "None applies, since it gives no value."}}, "run_times": {"this_property": ["The learned potential PET-OMat, first guess at the structure, which DFT may not use (26 atoms): 9 s on 4 vCPUs (Intel Xeon).", "The learned potential PET-OMat, screening and relaxations of candidate slabs, 2 runs: 5.8 min (at most 200 atoms, 3 faces) and 7.8 min (at most 128 atoms, 9 faces) on 16 vCPUs (AMD EPYC).", "r²SCAN single point, 3 runs: from 28 s (26 atoms, 567 k-points) to 1.9 min (78 atoms, 81 k-points, cell with vacuum) on 16 vCPUs (Intel Xeon), summing to 3.2 min.", "r²SCAN single point (26 atoms, 48 k-points): 17 s on 4 vCPUs (Intel Xeon).", "r²SCAN single point with band energies (26 atoms, 48 k-points, bands at 1 k-point): 17 s on 4 vCPUs (Intel Xeon).", "HSE06 single point with band energies (26 atoms, 48 k-points, bands at 2 k-points): 3.0 min on 16 vCPUs (Intel Xeon).", "Together these used 5.3 vCPU-hours."]}}